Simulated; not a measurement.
{"material": "amorphous SiO₂/largely crystalline HfO₂ with an oxide layer of 50% Bi and 50% Ge", "family": "dipole layers between amorphous silica and largely crystalline hafnia", "design": {"dopant": "Ge", "codopant": "Bi", "share": 50}, "added_cations_1e14_per_cm2": {"Bi": 3.63, "Ge": 3.63}, "method": "Learned potentials made this structure. NEP89 quenched the two films, and PET-MAD relaxed them, and then, with every mass set to 25 u, melted the middle of the stack at 5000 K, held it at 3200 K for 4.5 ps, cooled it to 1400 K in 9 ps and then to 100 K, and relaxed it. r²SCAN at 500 eV (PAW, Γ point, dipole correction) then relaxed it for up to 12 steps, towards 0.12 eV/Å. Atoms tagged 0 stayed where the potentials put them, and those tagged 2 moved as one body. The undoped stacks' and crystalline oxides' values were calculated beforehand in the DFT code, with the same PAW files. A threshold shift is the vacuum step of a blank, which is the same stack with a layer of HfO₂, less this stack's.", "check_against_measurements": "This method missed its check: for six elements, differences between mean shifts were 0.32 V off, where 0.25 was allowed and predicting no change gives 0.44. That supports a large change's direction, and not its size. The other quantities are unchecked. No measured shift was compared for Bi. No measured shift was compared for Ge.", "limits": "There is no silicon channel, gate metal or fixed charge, and the layer was put at the interface by hand. The potentials have no explicit long-range electrostatics. PET-MAD's energies favour large dipoles more than r²SCAN's do, so it probably exaggerates differences between layers. The slab's free faces can set its gap. The melt's height is fixed by an assumed volume for each oxide, which the added thickness mostly repeats.", "note": "This is one small glass. Its step scatters from glass to glass by 0.6 to 1.2 V, depending on the layer, so only the mean of many is a prediction. A state's shares are as the DFT code divides it among the atoms, and another division would give other shares.", "zero_of_the_shifts": "The blank only adds HfO₂ to HfO₂, which should shift nothing, yet its vacuum step lies 0.26 ± 0.05 V from that of the stack with no layer, for an unknown cause. So the zero of these shifts is unsure by about that much, and those from the blank were mostly more negative than the measured ones.", "threshold_shift_of_all_cells_V": {"mean": -0.493, "standard_error": 0.067, "cells": 128, "mean_from_the_stack_with_no_layer": -0.228}, "r2SCAN": {"vacuum_step_hafnia_less_silica_eV": -0.784, "slab_gap_eV": 3.737, "highest_filled_state_shares": {"O": 0.85, "Si": 0.0, "Hf": 0.04, "Ge": 0.0, "Bi": 0.11}, "lowest_empty_state_shares": {"O": 0.54, "Si": 0.06, "Hf": 0.04, "Ge": 0.2, "Bi": 0.17}, "threshold_shift_V": -0.166, "largest_force_left_eV_per_angstrom": 0.119, "dopants": {"Bi": {"effective_coordination_number": 4.12, "oxygen_bond_angstrom": 2.244, "share_of_its_oxygens_on_Si": 0.06, "share_of_its_oxygens_on_Hf": 0.94}, "Ge": {"effective_coordination_number": 4.2, "oxygen_bond_angstrom": 1.769, "share_of_its_oxygens_on_Si": 0.41, "share_of_its_oxygens_on_Hf": 0.59}}, "Si_O_Si_bridges": 43, "oxygens_on_one_Si": 10, "O_O_bonds": 0}, "structure_from_the_learned_potentials": {"cell_angstrom": [10.5, 10.5, 29.0], "elements": "O O O O Si O O Si O O O Si O O Si O O Si O O O O O O O O O O Si O Si O Si O O Si O Si O O O O Si O Si O O Si O O Si Si Si O O Si O O O O O Si Si O Si Si O Si Si Si O O O O O O O O O O Hf Hf Hf Hf Hf O Hf O O Hf Hf O O O O O O O O Hf O O O Hf Hf O Hf O O Hf Hf O Hf O O Hf O O O O O O Hf O O Hf Hf Hf O O Hf Hf Hf O Hf O O O O O O O O O O O O O O O Ge O O Ge O Bi O O O Ge Ge Bi O O Bi Bi", "tags": "0100001010110000100011001011011001110111011010101010100011111110001101102121212122212111221212222211221212211112222121111221121121112222111112211111111111111111111111", "positions_angstrom": [[1.927, 1.31, 7.564], [9.427, 2.527, 16.47], [3.949, 4.829, 5.793], [0.362, 1.265, 5.444], [1.901, 1.433, 5.932], [4.692, 8.739, 5.309], [6.891, 6.439, 12.002], [2.369, 4.428, 5.923], [1.936, 1.006, 12.198], [0.579, 6.617, 7.367], [0.296, 6.719, 12.458], [5.397, 6.408, 12.71], [9.398, 4.539, 7.144], [5.057, 4.369, 7.994], [8.849, 8.543, 5.989], [2.846, 0.21, 5.417], [0.786, 9.146, 11.856], [0.757, 1.27, 8.681], [10.086, 7.746, 5.268], [2.122, 8.178, 5.788], [9.334, 1.273, 11.548], [8.398, 4.402, 11.057], [7.41, 8.107, 5.356], [7.438, 3.297, 8.37], [5.302, 2.606, 9.91], [5.612, 6.641, 6.603], [4.694, 8.008, 9.554], [2.329, 7.203, 10.792], [5.364, 5.053, 6.563], [5.828, 7.99, 19.715], [3.176, 4.439, 12.402], [6.166, 9.104, 7.427], [8.04, 3.655, 6.892], [2.486, 4.228, 10.936], [0.293, 5.034, 9.506], [8.984, 8.107, 9.224], [9.86, 1.13, 7.876], [1.718, 10.279, 11.176], [4.755, 0.996, 11.935], [0.819, 2.592, 9.562], [2.357, 2.89, 5.37], [8.564, 9.503, 10.0], [7.483, 5.691, 10.677], [6.804, 4.389, 6.082], [0.977, 3.896, 10.469], [1.598, 4.3, 7.379], [3.174, 9.603, 10.946], [5.981, 8.136, 6.12], [7.034, 0.943, 10.866], [1.528, 5.65, 5.169], [5.492, 1.128, 10.517], [9.491, 1.085, 6.289], [6.037, 3.762, 9.084], [8.904, 10.156, 5.837], [3.611, 9.394, 7.615], [0.962, 7.053, 5.85], [3.356, 3.089, 13.24], [10.435, 7.729, 9.856], [8.089, 6.828, 9.701], [1.056, 0.087, 9.733], [6.206, 5.069, 9.981], [8.273, 0.014, 11.267], [3.705, 8.081, 10.855], [8.875, 8.168, 7.563], [4.966, 9.235, 8.506], [0.256, 5.11, 7.882], [4.56, 7.688, 12.169], [1.072, 6.233, 13.877], [3.306, 9.262, 6.016], [0.804, 7.647, 11.215], [5.157, 0.084, 9.351], [8.444, 2.309, 6.069], [2.586, 6.661, 23.769], [7.915, 4.508, 18.584], [2.582, 1.411, 23.772], [4.322, 0.72, 17.736], [6.083, 9.101, 23.828], [6.009, 9.208, 17.207], [4.331, 1.451, 21.818], [4.018, 7.97, 16.197], [9.584, 5.29, 22.298], [4.334, 2.704, 23.402], [0.835, 7.953, 23.4], [1.018, 1.584, 19.732], [7.832, 7.954, 23.399], [7.884, 8.01, 15.045], [0.923, 6.79, 19.698], [0.406, 3.397, 18.98], [7.833, 1.454, 21.817], [0.834, 2.703, 23.401], [9.754, 9.595, 18.465], [2.584, 9.101, 23.831], [6.385, 6.35, 17.582], [0.835, 4.175, 22.012], [0.83, 1.452, 21.816], [2.584, 3.852, 23.829], [9.582, 6.658, 23.77], [7.831, 6.703, 21.815], [5.759, 2.753, 19.259], [5.949, 7.495, 15.983], [6.082, 6.66, 23.77], [9.584, 3.849, 23.823], [2.329, 9.875, 16.436], [2.586, 0.04, 22.303], [6.01, 4.227, 17.874], [6.083, 1.411, 23.772], [6.084, 5.29, 22.299], [2.78, 7.705, 18.775], [2.057, 2.999, 16.712], [7.64, 6.433, 19.578], [2.277, 4.167, 18.274], [7.833, 9.426, 22.012], [6.084, 0.04, 22.302], [9.584, 9.098, 23.823], [6.084, 3.852, 23.826], [4.288, 1.307, 19.577], [4.332, 6.701, 21.813], [5.717, 9.344, 14.64], [6.075, 0.145, 20.083], [10.449, 5.359, 14.667], [1.221, 5.922, 17.791], [4.333, 4.174, 22.012], [4.333, 7.952, 23.4], [8.294, 3.239, 13.472], [5.714, 6.375, 14.286], [7.834, 2.704, 23.4], [4.314, 10.086, 16.123], [7.818, 2.546, 15.346], [4.334, 9.424, 22.013], [5.986, 5.418, 20.166], [1.931, 7.909, 16.746], [4.285, 6.641, 19.584], [9.585, 0.039, 22.3], [0.838, 9.426, 22.013], [2.584, 5.289, 22.3], [7.833, 4.176, 22.011], [2.571, 0.282, 20.193], [0.068, 8.525, 17.041], [2.55, 5.514, 20.199], [1.576, 7.382, 14.854], [0.529, 0.703, 17.974], [9.584, 1.407, 23.773], [0.833, 6.7, 21.815], [0.239, 8.566, 19.762], [7.983, 9.582, 12.574], [4.64, 5.081, 12.204], [3.599, 0.769, 14.608], [2.832, 2.72, 19.546], [7.928, 4.739, 15.729], [9.584, 5.893, 20.049], [6.65, 9.371, 18.841], [7.886, 0.176, 18.287], [6.218, 2.889, 16.447], [3.458, 1.389, 13.018], [9.725, 0.52, 20.183], [1.14, 1.251, 16.02], [7.905, 0.602, 14.909], [8.142, 8.275, 18.867], [0.211, 3.632, 11.88], [7.416, 9.57, 14.262], [9.087, 3.003, 11.952], [9.69, 4.527, 17.256], [2.341, 5.405, 13.363], [4.136, 5.06, 18.129], [7.861, 1.904, 19.59], [8.454, 5.879, 14.074]]}, "structure_after_r2SCAN": {"cell_angstrom": [10.5, 10.5, 29.0], "elements": "O O O O Si O O Si O O O Si O O Si O O Si O O O O O O O O O O Si O Si O Si O O Si O Si O O O O Si O Si O O Si O O Si Si Si O O Si O O O O O Si Si O Si Si O Si Si Si O O O O O O O O O O Hf Hf Hf Hf Hf O Hf O O Hf Hf O O O O O O O O Hf O O O Hf Hf O Hf O O Hf Hf O Hf O O Hf O O O O O O Hf O O Hf Hf Hf O O Hf Hf Hf O Hf O O O O O O O O O O O O O O O Ge O O Ge O Bi O O O Ge Ge Bi O O Bi Bi", "tags": "0100001010110000100011001011011001110111011010101010100011111110001101102121212122212111221212222211221212211112222121111221121121112222111112211111111111111111111111", "positions_angstrom": [[1.927, 1.31, 7.564], [9.648, 2.656, 16.383], [3.949, 4.829, 5.793], [0.362, 1.265, 5.444], [1.901, 1.433, 5.932], [4.692, 8.739, 5.309], [6.949, 6.518, 11.942], [2.369, 4.428, 5.923], [2.07, 1.103, 12.122], [0.579, 6.617, 7.367], [0.341, 6.748, 12.41], [5.46, 6.567, 12.651], [9.398, 4.539, 7.144], [5.057, 4.369, 7.994], [8.849, 8.543, 5.989], [2.846, 0.21, 5.417], [0.869, 9.206, 11.878], [0.757, 1.27, 8.681], [10.086, 7.746, 5.268], [2.122, 8.178, 5.788], [9.43, 1.324, 11.479], [8.437, 4.434, 11.033], [7.41, 8.107, 5.356], [7.438, 3.297, 8.37], [5.318, 2.648, 9.934], [5.612, 6.641, 6.603], [4.729, 8.019, 9.558], [2.41, 7.254, 10.857], [5.364, 5.053, 6.563], [6.1, 8.193, 19.51], [3.254, 4.517, 12.254], [6.166, 9.104, 7.427], [8.04, 3.655, 6.892], [2.539, 4.268, 10.809], [0.295, 5.063, 9.498], [9.072, 8.137, 9.204], [9.86, 1.13, 7.876], [1.771, 10.341, 11.161], [4.944, 0.89, 11.89], [0.809, 2.619, 9.523], [2.357, 2.89, 5.37], [8.671, 9.566, 9.889], [7.546, 5.734, 10.644], [6.804, 4.389, 6.082], [1.015, 3.921, 10.423], [1.598, 4.3, 7.379], [3.211, 9.672, 10.864], [5.981, 8.136, 6.12], [7.165, 1.027, 10.682], [1.528, 5.65, 5.169], [5.595, 1.145, 10.445], [9.491, 1.085, 6.289], [6.053, 3.791, 9.086], [8.904, 10.156, 5.837], [3.611, 9.394, 7.615], [0.962, 7.053, 5.85], [3.741, 3.166, 12.953], [10.533, 7.791, 9.839], [8.197, 6.856, 9.692], [1.052, 0.109, 9.741], [6.273, 5.124, 9.929], [8.377, 0.084, 11.137], [3.765, 8.16, 10.87], [8.875, 8.168, 7.563], [4.966, 9.235, 8.506], [0.256, 5.11, 7.882], [4.673, 7.906, 12.182], [1.133, 6.232, 13.8], [3.306, 9.262, 6.016], [0.873, 7.709, 11.216], [5.199, 0.114, 9.291], [8.444, 2.309, 6.069], [2.864, 6.865, 23.538], [8.144, 4.634, 18.434], [2.86, 1.616, 23.54], [4.518, 0.859, 17.573], [6.362, 9.305, 23.596], [6.233, 9.37, 17.019], [4.609, 1.655, 21.586], [4.208, 8.149, 16.0], [9.863, 5.494, 22.066], [4.612, 2.909, 23.17], [1.113, 8.157, 23.168], [1.301, 1.77, 19.508], [8.111, 8.158, 23.168], [8.028, 8.05, 14.858], [1.207, 6.954, 19.484], [0.693, 3.611, 18.746], [8.111, 1.658, 21.585], [1.112, 2.907, 23.169], [10.034, 9.772, 18.202], [2.863, 9.306, 23.6], [6.675, 6.548, 17.418], [1.114, 4.379, 21.78], [1.108, 1.657, 21.584], [2.863, 4.057, 23.598], [9.861, 6.862, 23.538], [8.11, 6.908, 21.583], [6.007, 2.97, 18.982], [6.132, 7.658, 15.846], [6.36, 6.864, 23.538], [9.862, 4.053, 23.591], [2.535, 10.029, 16.221], [2.865, 0.244, 22.071], [6.333, 4.369, 17.519], [6.362, 1.616, 23.54], [6.362, 5.494, 22.067], [3.06, 7.856, 18.532], [2.34, 3.145, 16.48], [7.893, 6.614, 19.36], [2.606, 4.358, 17.997], [8.112, 9.631, 21.78], [6.362, 0.244, 22.07], [9.863, 9.302, 23.591], [6.363, 4.056, 23.595], [4.566, 1.544, 19.368], [4.61, 6.906, 21.581], [5.923, 9.518, 14.479], [6.389, 0.37, 19.84], [10.476, 5.451, 14.632], [1.487, 6.092, 17.559], [4.612, 4.379, 21.781], [4.612, 8.156, 23.168], [8.389, 3.276, 13.424], [5.786, 6.441, 14.217], [8.113, 2.909, 23.169], [4.521, 10.252, 15.964], [8.037, 2.504, 15.293], [4.612, 9.629, 21.781], [6.247, 5.624, 19.962], [2.141, 8.05, 16.537], [4.579, 6.813, 19.35], [9.864, 0.244, 22.068], [1.116, 9.63, 21.782], [2.863, 5.494, 22.068], [8.112, 4.38, 21.779], [2.841, 0.497, 19.97], [0.276, 8.736, 16.729], [2.855, 5.688, 19.954], [1.79, 7.376, 14.684], [0.817, 0.884, 17.757], [9.863, 1.612, 23.541], [1.111, 6.905, 21.584], [0.574, 8.744, 19.454], [8.068, 9.618, 12.401], [4.604, 5.357, 12.038], [3.751, 0.967, 14.499], [3.098, 2.928, 19.297], [7.892, 4.728, 15.713], [9.861, 6.081, 19.797], [6.938, 9.552, 18.624], [8.161, 0.346, 17.993], [6.411, 2.767, 16.311], [3.637, 1.46, 12.872], [9.992, 0.707, 19.943], [1.404, 1.399, 15.791], [8.282, 0.605, 14.734], [8.428, 8.47, 18.688], [0.283, 3.668, 11.85], [7.631, 9.634, 14.112], [9.16, 3.041, 11.894], [9.948, 4.644, 17.18], [2.294, 5.245, 13.301], [4.458, 5.22, 17.834], [8.103, 2.049, 19.344], [8.468, 5.824, 14.024]]}, "run_times": ["melt and quench of 2 cells with the learned potential PET-MAD, 64 runs (166 atoms): 2,166 to 7,622 s each on 4 vCPUs (AMD EPYC, Intel Xeon).", "r²SCAN relaxation, 128 runs (166 atoms): 136 to 1,329 s each on 16 vCPUs (AMD EPYC, Intel Xeon).", "HSE06 single point, 4 runs (166 atoms): 404 to 640 s each on 16 vCPUs (AMD EPYC, Intel Xeon)."]}